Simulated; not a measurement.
{"formula": "RbPbCo2Cl8", "space_group": "R-3", "property": "plasma frequency and Fermi velocity", "method": {"name": "r²SCAN+U+rVV10 (U = 2.3 eV on Co)", "program": "The DFT code and BoltzTraP2 26.3.1", "known_error": "In our tests on 28 metals, its plasma frequencies missed the measured ones by 13% in the median and were mostly too high, most of all in the magnets Fe and FeSn, at 1.7 and 2.6 times the measured."}, "notes": ["BoltzTraP2 interpolated the bands from 962 irreducible k-points. The sums over the Fermi surface are at 300 K, without spin–orbit coupling. The plasma frequency is Drude's, unscreened. All electrons are taken to have one mean free path λ, which isn't calculated. Correlations that make electrons heavier are left out.", "These figures depend on the U, and this method can leave a real Mott insulator metallic.", "These are the figures of the magnetic order that is given, and can change much with that order.", "The remaining notes are on the crystal's structure and ground state.", "r²SCAN+U+rVV10 can choose the wrong magnetic order, or give one to a crystal that really has none."], "caution": "The crystal's structure or ground state is in some doubt; see the notes after the results.", "structure": {"cell": {"a": 6.416, "c": 27.098}, "sites": [["Rb", "3a", 0, 0, 0], ["Pb", "3b", 0, 0, 0.5], ["Co", "6c", 0, 0, 0.2527], ["Cl", "6c", 0, 0, 0.3338], ["Cl", "18f", -0.0142, 0.3495, 0.4414]], "relaxed_in": "r²SCAN+U+rVV10 (U = 2.3 eV on Co)", "starting_structure": "a calculated one from the Alexandria database"}, "values": {"plasma_frequency_eV": 0.67, "rms_fermi_velocity_1e5_m_per_s": 1.03, "resistivity_times_mean_free_path_1e-16_ohm_m2": 126, "lowest_plasma_frequency_eV": 0.29, "highest_plasma_frequency_eV": 0.8, "resistivity_times_mean_free_path_along_best_axis_1e-16_ohm_m2": 94.7, "resistivity_times_mean_free_path_along_worst_axis_1e-16_ohm_m2": 382, "spin_polarisation_of_current_percent": -30}, "ground_state": {"method": "r²SCAN+U+rVV10", "program": "dft", "energy_above_hull_meV_per_atom": 99, "magnetic_order": "ferromagnetic", "kind_of_order_is_decided_in_this_method": false}, "notes_on_the_results": {"notes": ["The plasma frequency is 0.80 eV in the ab plane and 0.29 along c, with a root mean square of 0.67.", "The resistivity times λ is 94.7 × 10⁻¹⁶ Ω m² in the ab plane and 382 along c, with a harmonic mean of 126.", "The mean plasma frequency is 0.40 eV for the majority spin and 0.54 eV for the minority spin, which add in squares. In these sums the two spins have 0.31 and 0.13 states per eV and atom, with root-mean-square velocities of 0.73 and 1.53 × 10⁵ m/s. With one relaxation time, the current's spin polarisation is 30%, in favour of the minority spin.", "The remaining notes are on the crystal's structure and ground state.", "The magnetic order is undecided, since the lowest states are too close to rank with confidence.", "The ground state's Fermi level lies about 0.2 eV below a gap of about 2.7 eV, with 1 hole between them for every 12 atoms.", "The crystal comes out as a metal with its U, which suits insulators: a U favours moments, and an order of charges or orbitals that would open a gap can be missed."]}, "run_times": {"this_property": ["r²SCAN+U+rVV10 single point with band energies, 6 runs (12 atoms, 384 k-points, spin-polarised): from 92 s (bands at 481 k-points) to 2.8 min (bands at 320 k-points) on 16 vCPUs (Intel Xeon), summing to 13 min.", "BoltzTraP2, band interpolation and Boltzmann transport, 3 runs (12 atoms, 9 bands): from 2 s (132 irreducible k-points) to 4 s (962 irreducible k-points) on 4 vCPUs (AMD EPYC), summing to 9 s.", "Together these used 3.4 vCPU-hours."]}}